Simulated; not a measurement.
{"formula": "IrGe", "space_group": "Pnma", "property": "relaxed structure and ground state", "method": {"name": "r²SCAN+D4", "program": "dft", "in_general": "The crystal is relaxed with density functional theory in a plane-wave PAW code, using r²SCAN+D4, with spin. That is r²SCAN, a meta-GGA functional, with the D4 correction for dispersion forces. DFT starts from a learned potential's guess (PET-MAD or PET-OMat) where that lies near the starting structure, and from the starting structure too where the guess goes far. A few collinear magnetic orders are tried wherever a moment survives, and the relaxation keeps the starting symmetry unless such an order lowers it. All this is at 0 K, for perfectly ordered crystals, without zero-point energy, spin–orbit coupling or a Hubbard U. D4 adds an attraction between pairs of atoms, whose strength goes by their elements, their numbers of neighbours and their estimated charges, and a term for triples. For many elements the pairs' strength can change abruptly with the number of neighbours, which put steps of up to 40 meV per atom in the energies of their measured crystals as we scaled the cells. Such steps turned up with Be, Na, Mg, K, Ca, Cr, Mn, Fe, Co, Ni, Rb, Sr, Tc, Ru, Pd, In, Sn, Cs, Ba, Eu, Re, Os, Tl and Pb, though seldom with some of them. Smaller ones, of up to about 7 meV per atom, also turned up with some of the other elements, most often Mo and W."}, "structure": {"cell": {"a": 5.561, "b": 3.557, "c": 6.26}, "sites": [["Ir", "4c", 0.0022, 0.25, 0.2083], ["Ge", "4c", 0.1923, 0.25, 0.5779]], "relaxed_in": "r²SCAN+D4", "starting_structure": "a measured one from the Crystallography Open Database", "before_relaxation": {"space_group": "Pnma", "cell": {"a": 5.611, "b": 3.49, "c": 6.281}, "sites": [["Ir", "4c", 0.01, 0.25, 0.192], ["Ge", "4c", 0.185, 0.25, 0.59]]}}, "values": {"volume_Å3_per_atom": 15.48, "density_g_per_cm3": 14.21, "formation_energy_eV_per_atom": -0.343, "band_gap_eV": 0.0, "magnetic_order": "none"}, "measured": ["Measured at an unlisted temperature: a = 5.611 Å, b = 3.490 Å and c = 6.281 Å (Wyckoff, Crystal Structures, volume 1, 1963; COD 9008933). The relaxed volume is 0.7% larger. In the measured cell, the relaxed fractional coordinates put every atom within 0.12 Å of its measured place."], "notes_on_the_results": {"notes": ["Relaxed IrGe: space group Pnma, 8 atoms in the primitive cell, 15.48 Å³ per atom, 14.21 g/cm³", "Neighbours: Ir has 6 Ge at 2.47 to 2.59 Å and 4 Ir (2 at 2.83 and 2 at 3.16 Å). Ge has 6 Ir at 2.47 to 2.59 Å and 2 Ge at 2.95 Å.", "Formation energy: −0.343 eV per atom, from fcc Ir (space group Fm-3m) and Ge (space group Fd-3m).", "Magnetism: no moments. No lower state came from starting with parallel spins.", "Band gap (r²SCAN+D4): none, so it is a metal. The density of states at the Fermi level, averaged over about 0.1 eV, is 0.52 per eV per atom."]}, "run_times": {"this_calculation": ["r²SCAN+D4 single point, 5 runs (8 atoms): from 7 s (72 k-points, spin-polarised) to 15 s (672 k-points) on 4 vCPUs (AMD EPYC), summing to 50 s.", "r²SCAN+D4 relaxation, 2 runs (8 atoms): 6 s (320 k-points, 7 steps) and 9 s (672 k-points, 5 steps) on 16 vCPUs (AMD EPYC).", "r²SCAN+D4 single point with band energies (8 atoms, 360 k-points, bands at 305 k-points): 7 s on 16 vCPUs (AMD EPYC).", "Together these used 9.2 vCPU-minutes."]}}